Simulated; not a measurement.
{"formula": "Ca2B2O5", "space_group": "P2_1/c", "property": "electronic permittivity and Born charges", "method": {"name": "HSE06 perturbation theory, with the ions held, on the structure from r²SCAN", "program": "dft", "known_error": "In our tests of HSE06 on 19 crystals without moments, the electronic permittivity was typically 2% from the measured one, and at worst 35% too low."}, "notes": ["The indices and the reflectance, at normal incidence, hold well below the gap and above the vibrations, and the polarisability is by Clausius and Mossotti's relation. A single permittivity is a mean over directions, and the single index and the reflectance follow from the mean electronic permittivity. The principal indices are listed lowest first, and the birefringence is their spread.", "Tensors have x along a and y in the plane of a and b, and a Born tensor is that of the atom at its site's listed position, with a row for each direction of the field. An element's sites are numbered in the structure's order.", "The structure's stability wasn't tested in HSE06.", "The remaining notes are on the crystal's structure and ground state.", "The gap in r²SCAN is typically 20 to 30% too narrow, by our tests."], "caution": "The crystal's structure or ground state is in some doubt; see the notes after the results.", "structure": {"cell": {"a": 7.188, "b": 5.171, "c": 11.499, "beta": 93.23}, "sites": [["Ca", "4e", 0.119, 0.0621, 0.3673], ["Ca", "4e", 0.3756, 0.6, 0.1656], ["B", "4e", 0.1626, 0.0608, 0.0886], ["B", "4e", 0.3449, 0.5762, 0.4042], ["O", "4e", 0.0914, 0.5824, 0.6747], ["O", "4e", 0.1439, 0.1805, 0.5712], ["O", "4e", 0.2702, 0.5954, 0.5147], ["O", "4e", 0.3546, 0.1473, 0.8441], ["O", "4e", 0.3932, 0.695, 0.857]], "relaxed_in": "r²SCAN", "starting_structure": "a measured one from the Crystallography Open Database"}, "values": {"electronic_permittivity": 2.7, "refractive_index": 1.64, "principal_refractive_indices": [1.582, 1.668, 1.676], "birefringence": 0.094, "reflectance_below_the_gap": 0.059, "electronic_polarisability_Å3_per_formula_unit": 9.2, "electronic_permittivity_tensor": [[2.58, 0, -0.13], [0, 2.81, 0], [-0.13, 0, 2.71]], "born_charges_e": [{"site": "Ca1", "mean": 2.37, "tensor": [[2.37, -0.03, -0.06], [0.02, 2.43, 0.03], [-0.05, 0.14, 2.33]]}, {"site": "Ca2", "mean": 2.38, "tensor": [[2.34, -0.06, 0.05], [-0.04, 2.47, -0.03], [0.05, -0.09, 2.32]]}, {"site": "B1", "mean": 2.09, "tensor": [[1.45, -0.27, -0.89], [-0.19, 2.77, -0.34], [-0.95, -0.18, 2.04]]}, {"site": "B2", "mean": 2.09, "tensor": [[1.17, 0.17, -0.77], [0.26, 2.66, -0.03], [-0.76, 0.11, 2.45]]}, {"site": "O1", "mean": -1.8, "tensor": [[-1.53, 0.25, 0.33], [0.21, -1.8, -0.3], [0.35, -0.32, -2.06]]}, {"site": "O2", "mean": -1.79, "tensor": [[-1.38, -0.14, 0.03], [-0.12, -2.49, -0.09], [0.05, -0.09, -1.5]]}, {"site": "O3", "mean": -1.74, "tensor": [[-1.43, -0.34, 0.86], [-0.36, -1.43, 0.23], [0.88, 0.2, -2.37]]}, {"site": "O4", "mean": -1.78, "tensor": [[-1.47, -0.01, 0.21], [-0.03, -2.26, 0.29], [0.2, 0.33, -1.62]]}, {"site": "O5", "mean": -1.82, "tensor": [[-1.52, 0.31, 0.25], [0.3, -2.34, -0.28], [0.24, -0.32, -1.59]]}]}, "ground_state": {"method": "r²SCAN", "program": "dft", "energy_above_hull_meV_per_atom": 5, "magnetic_order": "none"}, "notes_on_the_results": {"notes": ["The remaining notes are on the crystal's structure and ground state.", "The crystal lies 5 meV per atom above another structure of this formula, a measured one (COD 9017592) in space group P2_1/c too but with its atoms arranged differently."]}, "run_times": {"this_property": ["HSE06 single point (36 atoms, 8 k-points): 17 s on 16 vCPUs (AMD EPYC).", "HSE06 DFPT permittivity and Born charges with their ground state (36 atoms, 8 k-points, further k-points of its own for the field's response): 97 s on 16 vCPUs (AMD EPYC).", "Together these used 30 vCPU-minutes."]}}